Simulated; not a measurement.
{"formula": "SmScGe", "space_group": "I4/mmm", "property": "electric field gradients and quadrupole couplings", "method": {"name": "r²SCAN", "program": "our DFT code", "known_error": "In our tests on 74 crystals, none a known magnet or with a U, 83 quadrupole couplings lay typically 10% from the measured ones, but small ones can be far off, and in four salts with nearly degenerate d orbitals Fe's Mössbauer splittings were mostly 1.6 to 3 times too large."}, "notes": ["The gradients are for atoms at rest. Vzz is the tensor's principal value of largest size. A coupling is the size of eQVzz/h, for the isotope's tabulated quadrupole moment Q (Stone, IAEA, INDC(NDS)-0833, 2021).", "The gradients are those of the magnetic state, whose order, uneven filling of the orbitals or slight distortion can give a site a gradient or an asymmetry that the structure's symmetry forbids. Where it makes a site's atoms differ, the largest is given. An NQR line leaves out the hyperfine field of that order, which would split it.", "In our tests on five metals of lanthanides with 4f in the core, each relaxed in both codes, our DFT code's and VASP's gradients at atoms other than the lanthanide and Pt differed by up to a quarter, and small ones and their asymmetries by more.", "Any hyperfine field from the 4f moments of Sm is left out.", "The remaining notes are on the crystal's structure and ground state.", "Sm is calculated as trivalent, with its 4f electrons held in the core, so their moment and levels are left out. Its PAW file is pslibrary's, regenerated with an added f projector that was set by agreement with VASP.", "r²SCAN can give a metal moments that are too large, or that the real one lacks, and can choose the wrong order."], "caution": "Some of these results are doubtful; see the notes after them.", "values": {"sites": {"Sm": {"Vzz_1e21_V_per_m2": null}, "Sc": {"Vzz_1e21_V_per_m2": -1.17, "asymmetry": 0.69, "Vzz_axis": "along c", "isotope": "45Sc", "quadrupole_coupling_size_MHz": 6.25, "highest_NQR_line_MHz": 1.27}, "Ge": {"Vzz_1e21_V_per_m2": -0.87, "asymmetry": 0.0, "isotope": "73Ge", "quadrupole_coupling_size_MHz": 4.12, "highest_NQR_line_MHz": 0.687}}}, "structure": {"cell": {"a": 4.281, "c": 15.799}, "sites": [["Sm", "4e", 0, 0, 0.1776], ["Sc", "4c", 0, 0.5, 0], ["Ge", "4e", 0, 0, 0.3759]], "relaxed_in": "r²SCAN", "starting_structure": "a calculated one from the Open Quantum Materials Database"}, "ground_state": {"method": "r²SCAN", "program": "our DFT code", "energy_above_hull_meV_per_atom": 0, "magnetic_order_without_4f_moments": "ferromagnetic"}, "notes_on_the_results": {"notes": ["In 10²¹ V/m², Vzz comes out as −2.94 (asymmetry 0.00) at Sm. That isn't given as a value, since the 4f electrons are frozen as a round shell, which leaves out their own gradient.", "At Ge, a coarser mesh of k-points may change the gradient by up to a quarter, or by 0.04 × 10²¹ V/m² where it is small."]}, "run_times": {"this_property": ["Our DFT code, r²SCAN single point with electric field gradients, 2 runs (6 atoms, spin-polarised): 26 s (1,600 k-points) and 38 s (3,087 k-points) on 16 vCPUs (AMD EPYC)."]}}